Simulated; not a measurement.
{"material": "amorphous Si₀.₆Sr₀.₄O₁.₆ on GaN", "family": "amorphous insulators on GaN and silicon carbide", "design": {"channel": "GaN", "host": "Si", "guest": "Sr", "share": 0.4, "nitrogen": 0}, "what": "one periodic stack of amorphous Si₀.₆Sr₀.₄O₁.₆ and GaN(0001), with two interfaces", "formula": "Ga120Sr18H18N120O81Si27", "method": "Quenched from the melt with the learned potential PET-MAD, and partly relaxed in r²SCAN with the channel's inner planes held. The barriers use this stack's line-up, HSE06 edges for the channel, and dielectric-dependent PBE0 edges for the vibrating glass. The channel is two mirrored halves, whose backs are capped with hydrogen and face each other across a gap.", "check_against_measurements": {"summary": "Barriers for holes were compared with 18 photoemission values from three groups, mostly of simple oxides on GaN. A change of insulator within one group's values was 0.63 eV off, against 1.03 eV for predicting no change, but among the metal oxides alone it was hardly better than predicting no change. Barriers for electrons failed the same check (1.6 eV off, no better than no change), and oxynitrides, the interface's own dipole and the other properties are unchecked.", "properties": {"barrier for holes": {"bar": "missed, with an error in a change of 0.63 eV, where 0.5 was allowed and predicting no change gives 1.03", "least_change_taken_as_resolved": "0.65 eV"}}, "failed": {"barrier for electrons": "an error in a change of 1.63 eV, against a bar of 0.50 and 1.60 for predicting no change"}}, "known_limit": "Against 12 measured cases on GaN and SiC, ten of this method's conduction edges were within about 0.8 eV, as often high as low. MgO's was about 3 eV too low, and that of an oxide of Al and Ti 1.5 eV too high. So a change in the barrier for electrons between insulators was no better than predicting none.", "caveats": ["By our own rule, a cell is partly crystallised if its cations' strongest Bragg peak is over half a perfect crystal's. Glassy ones have 0.15 to 0.4 of it, and some lie between.", "The hybrid's gaps of these glasses can miss those of real films by about 2 eV either way. Silica's is 9.9 eV against a measured 8.9 (Afanas'ev and Stesmans, 2000), and MgO's barriers on GaN are 2.3 eV for holes and 0.1 for electrons, against a measured 1.2 and 2.8 (Supardan and colleagues, 2019)."], "against_photoemission": "This very pair wasn't compared. In the check's SiO₂ on GaN, the barrier for holes is within 0.1 eV of the median of 2 series of measurements (whose values span 1.2 eV). This design may miss by another amount.", "quench_ps": 13.8, "partly_crystallised": false, "strongest_bragg_peak_of_the_cations": 0.184, "barriers_ev": {"electrons": 1.643, "holes": 2.921}, "r2scan_gap_at_one_k_point_ev": 1.619, "largest_force_left_ev_angstrom": 0.074, "structure_from_learned_potential": {"lattice_angstrom": [[9.567, 5.524, 0.0], [-9.567, 5.524, 0.0], [0.0, 0.0, 49.097]], "sites_fractional": [["Ga", 0.9974, 0.497, 0.5708], ["Ga", 0.1554, 0.8238, 0.5712], ["Ga", 0.9997, 1.0, 0.5709], ["Ga", 0.1698, 0.3313, 0.5724], ["Ga", 0.3303, 0.6739, 0.5734], ["Ga", 0.3323, 0.1637, 0.5728], ["Ga", 0.4983, 0.495, 0.574], ["Ga", 0.6665, 0.8306, 0.5742], ["Ga", 0.5089, 0.0016, 0.5722], ["Ga", 0.6655, 0.331, 0.5689], ["Ga", 0.826, 0.6617, 0.5704], ["Ga", 0.8345, 0.165, 0.5701], ["N", 0.1619, 0.6635, 0.5577], ["N", 0.332, 0.9936, 0.5611], ["N", 0.1683, 0.1655, 0.558], ["N", 0.3324, 0.5028, 0.5603], ["N", 0.5028, 0.8343, 0.5589], ["N", 0.4957, 0.328, 0.5584], ["N", 0.6616, 0.6624, 0.5586], ["N", 0.8325, 0.9975, 0.5586], ["N", 0.6682, 0.1651, 0.5567], ["N", 0.8324, 0.4983, 0.5573], ["N", 0.9943, 0.8313, 0.558], ["N", 0.0036, 0.3331, 0.5589], ["Ga", 0.1668, 0.6663, 0.5185], ["Ga", 0.3336, 0.9993, 0.5197], ["Ga", 0.1672, 0.1668, 0.5187], ["Ga", 0.3337, 0.501, 0.52], ["Ga", 0.5008, 0.8334, 0.5194], ["Ga", 0.4988, 0.3331, 0.5189], ["Ga", 0.6653, 0.6661, 0.5192], ["Ga", 0.8325, 0.9987, 0.5189], ["Ga", 0.6665, 0.1659, 0.5179], ["Ga", 0.8336, 0.5002, 0.5181], ["Ga", 0.9992, 0.8331, 0.5185], ["Ga", 0.0011, 0.3336, 0.5189], ["N", 0.0, 0.5, 0.5055], ["N", 0.1667, 0.8333, 0.5055], ["N", 0.0, 0.0, 0.5055], ["N", 0.1667, 0.3333, 0.5055], ["N", 0.3333, 0.6667, 0.5055], ["N", 0.3333, 0.1667, 0.5055], ["N", 0.5, 0.5, 0.5055], ["N", 0.6667, 0.8333, 0.5055], ["N", 0.5, 0.0, 0.5055], ["N", 0.6667, 0.3333, 0.5055], ["N", 0.8333, 0.6667, 0.5055], ["N", 0.8333, 0.1667, 0.5055], ["Ga", 0.0, 0.5, 0.4657], ["Ga", 0.1667, 0.8333, 0.4657], ["Ga", 0.0, 0.0, 0.4657], ["Ga", 0.1667, 0.3333, 0.4657], ["Ga", 0.3333, 0.6667, 0.4657], ["Ga", 0.3333, 0.1667, 0.4657], ["Ga", 0.5, 0.5, 0.4657], ["Ga", 0.6667, 0.8333, 0.4657], ["Ga", 0.5, 0.0, 0.4657], ["Ga", 0.6667, 0.3333, 0.4657], ["Ga", 0.8333, 0.6667, 0.4657], ["Ga", 0.8333, 0.1667, 0.4657], ["N", 0.1667, 0.6667, 0.4526], ["N", 0.3333, 1.0, 0.4526], ["N", 0.1667, 0.1667, 0.4526], ["N", 0.3333, 0.5, 0.4526], ["N", 0.5, 0.8333, 0.4526], ["N", 0.5, 0.3333, 0.4526], ["N", 0.6667, 0.6667, 0.4526], ["N", 0.8333, 1.0, 0.4526], ["N", 0.6667, 0.1667, 0.4526], ["N", 0.8333, 0.5, 0.4526], ["N", 0.0, 0.8333, 0.4526], ["N", 1.0, 0.3333, 0.4526], ["Ga", 0.1667, 0.6667, 0.4128], ["Ga", 0.3333, 1.0, 0.4128], ["Ga", 0.1667, 0.1667, 0.4128], ["Ga", 0.3333, 0.5, 0.4128], ["Ga", 0.5, 0.8333, 0.4128], ["Ga", 0.5, 0.3333, 0.4128], ["Ga", 0.6667, 0.6667, 0.4128], ["Ga", 0.8333, 1.0, 0.4128], ["Ga", 0.6667, 0.1667, 0.4128], ["Ga", 0.8333, 0.5, 0.4128], ["Ga", 0.0, 0.8333, 0.4128], ["Ga", 1.0, 0.3333, 0.4128], ["N", 0.0, 0.5, 0.3997], ["N", 0.1667, 0.8333, 0.3997], ["N", 0.0, 0.0, 0.3997], ["N", 0.1667, 0.3333, 0.3997], ["N", 0.3333, 0.6667, 0.3997], ["N", 0.3333, 0.1667, 0.3997], ["N", 0.5, 0.5, 0.3997], ["N", 0.6667, 0.8333, 0.3997], ["N", 0.5, 0.0, 0.3997], ["N", 0.6667, 0.3333, 0.3997], ["N", 0.8333, 0.6667, 0.3997], ["N", 0.8333, 0.1667, 0.3997], ["Ga", 0.0, 0.5, 0.3599], ["Ga", 0.1667, 0.8333, 0.3599], ["Ga", 0.0, 0.0, 0.3599], ["Ga", 0.1667, 0.3333, 0.3599], ["Ga", 0.3333, 0.6667, 0.3599], ["Ga", 0.3333, 0.1667, 0.3599], ["Ga", 0.5, 0.5, 0.3599], ["Ga", 0.6667, 0.8333, 0.3599], ["Ga", 0.5, 0.0, 0.3599], ["Ga", 0.6667, 0.3333, 0.3599], ["Ga", 0.8333, 0.6667, 0.3599], ["Ga", 0.8333, 0.1667, 0.3599], ["N", 0.1667, 0.6667, 0.3468], ["N", 0.3333, 1.0, 0.3468], ["N", 0.1667, 0.1667, 0.3468], ["N", 0.3333, 0.5, 0.3468], ["N", 0.5, 0.8333, 0.3468], ["N", 0.5, 0.3333, 0.3468], ["N", 0.6667, 0.6667, 0.3468], ["N", 0.8333, 1.0, 0.3468], ["N", 0.6667, 0.1667, 0.3468], ["N", 0.8333, 0.5, 0.3468], ["N", 0.0, 0.8333, 0.3468], ["N", 1.0, 0.3333, 0.3468], ["H", 0.3333, 1.0, 0.3261], ["H", 0.1667, 0.1667, 0.3261], ["H", 0.3333, 0.5, 0.3261], ["H", 0.5, 0.8333, 0.3261], ["H", 0.6667, 0.6667, 0.3261], ["H", 0.6667, 0.1667, 0.3261], ["H", 0.8333, 0.5, 0.3261], ["H", 0.0, 0.8333, 0.3261], ["H", 1.0, 0.3333, 0.3261], ["Ga", 0.9862, 0.4866, 0.002], ["Ga", 0.1637, 0.8256, 0.9986], ["Ga", 0.0031, 0.0053, 0.0002], ["Ga", 0.1739, 0.3331, 0.0019], ["Ga", 0.3219, 0.6517, 0.0001], ["Ga", 0.336, 0.1651, 0.0014], ["Ga", 0.5022, 0.5036, 0.9987], ["Ga", 0.6608, 0.8406, 0.9977], ["Ga", 0.4954, 0.9995, 0.0019], ["Ga", 0.6853, 0.3363, 0.0012], ["Ga", 0.8306, 0.6737, 0.9988], ["Ga", 0.8332, 0.1841, 0.0007], ["N", 0.1575, 0.6576, 0.013], ["N", 0.327, 0.9938, 0.0134], ["N", 0.1699, 0.1663, 0.0145], ["N", 0.3369, 0.4962, 0.0151], ["N", 0.4894, 0.8265, 0.012], ["N", 0.5099, 0.3356, 0.0108], ["N", 0.6641, 0.6754, 0.012], ["N", 0.8325, 0.0079, 0.0107], ["N", 0.6625, 0.1629, 0.0153], ["N", 0.8336, 0.5114, 0.0147], ["N", 0.0022, 0.8373, 0.012], ["N", 0.0083, 0.3326, 0.0141], ["Ga", 0.1658, 0.6659, 0.0527], ["Ga", 0.3318, 0.9985, 0.053], ["Ga", 0.1668, 0.1664, 0.0535], ["Ga", 0.3342, 0.4997, 0.0536], ["Ga", 0.4988, 0.8316, 0.0523], ["Ga", 0.5019, 0.3346, 0.052], ["Ga", 0.6663, 0.6679, 0.0519], ["Ga", 0.8329, 0.0007, 0.0519], ["Ga", 0.6663, 0.1663, 0.0541], ["Ga", 0.8334, 0.5022, 0.0536], ["Ga", 0.0006, 0.8334, 0.0521], ["Ga", 0.0016, 0.3332, 0.0537], ["N", 0.0, 0.5, 0.0659], ["N", 0.1667, 0.8333, 0.0659], ["N", 0.0, 0.0, 0.0659], ["N", 0.1667, 0.3333, 0.0659], ["N", 0.3333, 0.6667, 0.0659], ["N", 0.3333, 0.1667, 0.0659], ["N", 0.5, 0.5, 0.0659], ["N", 0.6667, 0.8333, 0.0659], ["N", 0.5, 0.0, 0.0659], ["N", 0.6667, 0.3333, 0.0659], ["N", 0.8333, 0.6667, 0.0659], ["N", 0.8333, 0.1667, 0.0659], ["Ga", 0.0, 0.5, 0.1058], ["Ga", 0.1667, 0.8333, 0.1058], ["Ga", 0.0, 0.0, 0.1058], ["Ga", 0.1667, 0.3333, 0.1058], ["Ga", 0.3333, 0.6667, 0.1058], ["Ga", 0.3333, 0.1667, 0.1058], ["Ga", 0.5, 0.5, 0.1058], ["Ga", 0.6667, 0.8333, 0.1058], ["Ga", 0.5, 0.0, 0.1058], ["Ga", 0.6667, 0.3333, 0.1058], ["Ga", 0.8333, 0.6667, 0.1058], ["Ga", 0.8333, 0.1667, 0.1058], ["N", 0.1667, 0.6667, 0.1188], ["N", 0.3333, 1.0, 0.1188], ["N", 0.1667, 0.1667, 0.1188], ["N", 0.3333, 0.5, 0.1188], ["N", 0.5, 0.8333, 0.1188], ["N", 0.5, 0.3333, 0.1188], ["N", 0.6667, 0.6667, 0.1188], ["N", 0.8333, 1.0, 0.1188], ["N", 0.6667, 0.1667, 0.1188], ["N", 0.8333, 0.5, 0.1188], ["N", 0.0, 0.8333, 0.1188], ["N", 1.0, 0.3333, 0.1188], ["Ga", 0.1667, 0.6667, 0.1587], ["Ga", 0.3333, 1.0, 0.1587], ["Ga", 0.1667, 0.1667, 0.1587], ["Ga", 0.3333, 0.5, 0.1587], ["Ga", 0.5, 0.8333, 0.1587], ["Ga", 0.5, 0.3333, 0.1587], ["Ga", 0.6667, 0.6667, 0.1587], ["Ga", 0.8333, 1.0, 0.1587], ["Ga", 0.6667, 0.1667, 0.1587], ["Ga", 0.8333, 0.5, 0.1587], ["Ga", 0.0, 0.8333, 0.1587], ["Ga", 1.0, 0.3333, 0.1587], ["N", 0.0, 0.5, 0.1717], ["N", 0.1667, 0.8333, 0.1717], ["N", 0.0, 0.0, 0.1717], ["N", 0.1667, 0.3333, 0.1717], ["N", 0.3333, 0.6667, 0.1717], ["N", 0.3333, 0.1667, 0.1717], ["N", 0.5, 0.5, 0.1717], ["N", 0.6667, 0.8333, 0.1717], ["N", 0.5, 0.0, 0.1717], ["N", 0.6667, 0.3333, 0.1717], ["N", 0.8333, 0.6667, 0.1717], ["N", 0.8333, 0.1667, 0.1717], ["Ga", 0.0, 0.5, 0.2116], ["Ga", 0.1667, 0.8333, 0.2116], ["Ga", 0.0, 0.0, 0.2116], ["Ga", 0.1667, 0.3333, 0.2116], ["Ga", 0.3333, 0.6667, 0.2116], ["Ga", 0.3333, 0.1667, 0.2116], ["Ga", 0.5, 0.5, 0.2116], ["Ga", 0.6667, 0.8333, 0.2116], ["Ga", 0.5, 0.0, 0.2116], ["Ga", 0.6667, 0.3333, 0.2116], ["Ga", 0.8333, 0.6667, 0.2116], ["Ga", 0.8333, 0.1667, 0.2116], ["N", 0.1667, 0.6667, 0.2246], ["N", 0.3333, 1.0, 0.2246], ["N", 0.1667, 0.1667, 0.2246], ["N", 0.3333, 0.5, 0.2246], ["N", 0.5, 0.8333, 0.2246], ["N", 0.5, 0.3333, 0.2246], ["N", 0.6667, 0.6667, 0.2246], ["N", 0.8333, 1.0, 0.2246], ["N", 0.6667, 0.1667, 0.2246], ["N", 0.8333, 0.5, 0.2246], ["N", 0.0, 0.8333, 0.2246], ["N", 1.0, 0.3333, 0.2246], ["H", 0.3333, 1.0, 0.2454], ["H", 0.1667, 0.1667, 0.2454], ["H", 0.3333, 0.5, 0.2454], ["H", 0.5, 0.8333, 0.2454], ["H", 0.6667, 0.6667, 0.2454], ["H", 0.6667, 0.1667, 0.2454], ["H", 0.8333, 0.5, 0.2454], ["H", 0.0, 0.8333, 0.2454], ["H", 1.0, 0.3333, 0.2454], ["O", 0.3267, 0.7169, 0.6088], ["O", 0.1298, 0.4864, 0.6822], ["O", 0.2236, 0.4963, 0.8276], ["O", 0.4948, 0.4139, 0.8012], ["O", 0.0652, 0.8788, 0.8174], ["Si", 0.6921, 0.1892, 0.6197], ["O", 0.0317, 0.3245, 0.7583], ["O", 0.5506, 0.043, 0.6102], ["O", 0.3039, 0.4666, 0.918], ["O", 0.1975, 0.1406, 0.8362], ["O", 0.7313, 0.2393, 0.6507], ["Si", 0.0885, 0.9828, 0.8434], ["O", 0.2672, 0.8941, 0.6764], ["O", 0.0418, 0.4184, 0.8816], ["Si", 0.8694, 0.2436, 0.7702], ["O", 0.5072, 0.3389, 0.6938], ["Sr", 0.8471, 0.8402, 0.6394], ["Si", 0.3959, 0.3205, 0.7756], ["Si", 0.5583, 0.9445, 0.9452], ["O", 0.6667, 0.542, 0.8821], ["Si", 0.1614, 0.1522, 0.6216], ["O", 0.2504, 0.4747, 0.7287], ["O", 0.096, 0.6578, 0.8058], ["O", 0.1499, 0.615, 0.9209], ["O", 0.2641, 0.3518, 0.7727], ["O", 0.7486, 0.5479, 0.7819], ["O", 0.9342, 0.857, 0.7532], ["O", 0.4632, 0.7364, 0.826], ["Si", 0.3536, 0.6038, 0.8452], ["Sr", 0.7247, 0.8783, 0.7434], ["O", 0.9627, 0.6213, 0.7494], ["O", 0.1616, 0.295, 0.6103], ["Sr", 0.4424, 0.1627, 0.8322], ["Si", 0.8113, 0.9532, 0.8653], ["O", 0.4702, 0.2708, 0.8787], ["O", 0.373, 0.9886, 0.7251], ["Sr", 0.4382, 0.1388, 0.9233], ["O", 0.7617, 0.0557, 0.8491], ["O", 0.495, 0.4759, 0.6103], ["Si", 0.5736, 0.4294, 0.7201], ["O", 0.2967, 0.1403, 0.6107], ["O", 0.671, 0.8352, 0.6981], ["O", 0.4147, 0.6144, 0.6871], ["Sr", 0.883, 0.5474, 0.9349], ["Sr", 0.8004, 0.2103, 0.8927], ["O", 0.4653, 0.507, 0.9626], ["O", 0.4674, 0.7984, 0.7731], ["O", 0.9664, 0.7654, 0.9089], ["O", 0.6951, 0.6122, 0.8309], ["Sr", 0.9589, 0.4691, 0.8364], ["Si", 0.638, 0.3778, 0.8821], ["Si", 0.9718, 0.6412, 0.6198], ["Si", 0.1795, 0.1581, 0.9504], ["Si", 0.6279, 0.6243, 0.8599], ["O", 0.6194, 0.1195, 0.8119], ["Si", 0.034, 0.7948, 0.7479], ["O", 0.1952, 0.3101, 0.963], ["O", 0.9315, 0.9565, 0.8462], ["O", 0.3448, 0.1632, 0.7831], ["Si", 0.1664, 0.8237, 0.8038], ["O", 0.6579, 0.8922, 0.9606], ["O", 0.323, 0.9214, 0.8129], ["Si", 0.8124, 0.4922, 0.7589], ["O", 0.1666, 0.7817, 0.962], ["O", 0.6158, 0.0366, 0.9186], ["O", 0.2444, 0.8744, 0.9115], ["Si", 0.1681, 0.3245, 0.7442], ["O", 0.0281, 0.038, 0.9627], ["O", 0.0189, 0.0187, 0.6086], ["O", 0.9895, 0.5105, 0.609], ["Si", 0.7351, 0.0789, 0.8168], ["Si", 0.264, 0.5689, 0.7011], ["Si", 0.317, 0.4776, 0.9496], ["O", 0.3037, 0.6442, 0.8734], ["O", 0.8199, 0.6744, 0.9627], ["Si", 0.2682, 0.8588, 0.7076], ["O", 0.863, 0.0221, 0.8942], ["Sr", 0.9727, 0.5744, 0.6949], ["O", 0.7021, 0.93, 0.8026], ["O", 0.835, 0.3725, 0.7728], ["O", 0.2574, 0.5645, 0.9669], ["Sr", 0.091, 0.0641, 0.7829], ["O", 0.6035, 0.5902, 0.7181], ["O", 0.14, 0.1829, 0.7315], ["O", 0.838, 0.3436, 0.9768], ["O", 0.6707, 0.3123, 0.6057], ["O", 0.1468, 0.1429, 0.6543], ["O", 0.6405, 0.6352, 0.664], ["Sr", 0.3234, 0.9156, 0.6302], ["O", 0.7269, 0.3518, 0.8589], ["Sr", 0.4651, 0.6454, 0.6318], ["O", 0.103, 0.8209, 0.7175], ["Sr", 0.2672, 0.1311, 0.6944], ["O", 0.7584, 0.111, 0.7543], ["Si", 0.1511, 0.5782, 0.8882], ["O", 0.4799, 0.3649, 0.7474], ["O", 0.6037, 0.6783, 0.7871], ["Si", 0.2459, 0.7686, 0.9357], ["Sr", 0.4678, 0.0249, 0.7692], ["O", 0.1599, 0.8596, 0.7705], ["O", 0.2597, 0.7056, 0.7141], ["O", 0.4573, 0.5448, 0.8564], ["O", 0.6747, 0.8199, 0.6106], ["Si", 0.5528, 0.7876, 0.7982], ["Si", 0.5885, 0.6741, 0.6912], ["O", 0.1027, 0.7886, 0.6086], ["Sr", 0.2343, 0.5833, 0.7809], ["O", 0.9478, 0.6348, 0.6522], ["Si", 0.1027, 0.8122, 0.8915], ["O", 0.4048, 0.8052, 0.9398], ["O", 0.6894, 0.7871, 0.868], ["Sr", 0.0017, 0.3358, 0.6405], ["O", 0.521, 0.0393, 0.9657], ["O", 0.2007, 0.154, 0.9188], ["O", 0.3084, 0.1475, 0.9646], ["O", 0.143, 0.9364, 0.8697], ["O", 0.8848, 0.2023, 0.8025], ["O", 0.8318, 0.6412, 0.6081], ["Si", 0.638, 0.565, 0.8005], ["O", 0.6869, 0.3502, 0.9117], ["Sr", 0.8413, 0.8613, 0.9318], ["Sr", 0.622, 0.4236, 0.6425], ["Sr", 0.2566, 0.3101, 0.8811], ["O", 0.7263, 0.4431, 0.7301], ["O", 0.8272, 0.1829, 0.6073], ["O", 0.0858, 0.6733, 0.8747]]}, "structure_after_r2scan": {"lattice_angstrom": [[9.567, 5.524, 0.0], [-9.567, 5.524, 0.0], [0.0, 0.0, 49.097]], "sites_fractional": [["Ga", 0.9983, 0.4988, 0.5704], ["Ga", 0.157, 0.826, 0.5708], ["Ga", 0.0008, 0.0022, 0.5706], ["Ga", 0.1708, 0.3332, 0.5718], ["Ga", 0.3314, 0.6747, 0.5732], ["Ga", 0.3327, 0.165, 0.5725], ["Ga", 0.5003, 0.4961, 0.5738], ["Ga", 0.6663, 0.8311, 0.5737], ["Ga", 0.5105, 0.0037, 0.5718], ["Ga", 0.6661, 0.3322, 0.5686], ["Ga", 0.8274, 0.6634, 0.5699], ["Ga", 0.8353, 0.1665, 0.5699], ["N", 0.1631, 0.6652, 0.5576], ["N", 0.3331, 0.9952, 0.561], ["N", 0.169, 0.1671, 0.5578], ["N", 0.3343, 0.5042, 0.5602], ["N", 0.5031, 0.8357, 0.5588], ["N", 0.4964, 0.3289, 0.5583], ["N", 0.6631, 0.6638, 0.5584], ["N", 0.8331, 0.9987, 0.5586], ["N", 0.6696, 0.1668, 0.5565], ["N", 0.8331, 0.4997, 0.5572], ["N", 0.9959, 0.8333, 0.558], ["N", 0.0042, 0.3348, 0.5588], ["Ga", 0.167, 0.6665, 0.5184], ["Ga", 0.3338, 0.9996, 0.5196], ["Ga", 0.1672, 0.1671, 0.5185], ["Ga", 0.334, 0.5012, 0.5199], ["Ga", 0.5009, 0.8336, 0.5193], ["Ga", 0.4988, 0.3332, 0.5188], ["Ga", 0.6655, 0.6663, 0.519], ["Ga", 0.8325, 0.9988, 0.5189], ["Ga", 0.6667, 0.1661, 0.5178], ["Ga", 0.8337, 0.5003, 0.518], ["Ga", 0.9993, 0.8334, 0.5184], ["Ga", 0.0012, 0.3338, 0.5187], ["N", 0.0, 0.5, 0.5055], ["N", 0.1667, 0.8333, 0.5055], ["N", 0.0, 0.0, 0.5055], ["N", 0.1667, 0.3333, 0.5055], ["N", 0.3333, 0.6667, 0.5055], ["N", 0.3333, 0.1667, 0.5055], ["N", 0.5, 0.5, 0.5055], ["N", 0.6667, 0.8333, 0.5055], ["N", 0.5, 0.0, 0.5055], ["N", 0.6667, 0.3333, 0.5055], ["N", 0.8333, 0.6667, 0.5055], ["N", 0.8333, 0.1667, 0.5055], ["Ga", 0.0, 0.5, 0.4657], ["Ga", 0.1667, 0.8333, 0.4657], ["Ga", 0.0, 0.0, 0.4657], ["Ga", 0.1667, 0.3333, 0.4657], ["Ga", 0.3333, 0.6667, 0.4657], ["Ga", 0.3333, 0.1667, 0.4657], ["Ga", 0.5, 0.5, 0.4657], ["Ga", 0.6667, 0.8333, 0.4657], ["Ga", 0.5, 0.0, 0.4657], ["Ga", 0.6667, 0.3333, 0.4657], ["Ga", 0.8333, 0.6667, 0.4657], ["Ga", 0.8333, 0.1667, 0.4657], ["N", 0.1667, 0.6667, 0.4526], ["N", 0.3333, 1.0, 0.4526], ["N", 0.1667, 0.1667, 0.4526], ["N", 0.3333, 0.5, 0.4526], ["N", 0.5, 0.8333, 0.4526], ["N", 0.5, 0.3333, 0.4526], ["N", 0.6667, 0.6667, 0.4526], ["N", 0.8333, 1.0, 0.4526], ["N", 0.6667, 0.1667, 0.4526], ["N", 0.8333, 0.5, 0.4526], ["N", 0.0, 0.8333, 0.4526], ["N", 1.0, 0.3333, 0.4526], ["Ga", 0.1667, 0.6667, 0.4128], ["Ga", 0.3333, 1.0, 0.4128], ["Ga", 0.1667, 0.1667, 0.4128], ["Ga", 0.3333, 0.5, 0.4128], ["Ga", 0.5, 0.8333, 0.4128], ["Ga", 0.5, 0.3333, 0.4128], ["Ga", 0.6667, 0.6667, 0.4128], ["Ga", 0.8333, 1.0, 0.4128], ["Ga", 0.6667, 0.1667, 0.4128], ["Ga", 0.8333, 0.5, 0.4128], ["Ga", 0.0, 0.8333, 0.4128], ["Ga", 1.0, 0.3333, 0.4128], ["N", 0.0, 0.5, 0.3997], ["N", 0.1667, 0.8333, 0.3997], ["N", 0.0, 0.0, 0.3997], ["N", 0.1667, 0.3333, 0.3997], ["N", 0.3333, 0.6667, 0.3997], ["N", 0.3333, 0.1667, 0.3997], ["N", 0.5, 0.5, 0.3997], ["N", 0.6667, 0.8333, 0.3997], ["N", 0.5, 0.0, 0.3997], ["N", 0.6667, 0.3333, 0.3997], ["N", 0.8333, 0.6667, 0.3997], ["N", 0.8333, 0.1667, 0.3997], ["Ga", 0.0, 0.5, 0.3599], ["Ga", 0.1667, 0.8333, 0.3599], ["Ga", 0.0, 0.0, 0.3599], ["Ga", 0.1667, 0.3333, 0.3599], ["Ga", 0.3333, 0.6667, 0.3599], ["Ga", 0.3333, 0.1667, 0.3599], ["Ga", 0.5, 0.5, 0.3599], ["Ga", 0.6667, 0.8333, 0.3599], ["Ga", 0.5, 0.0, 0.3599], ["Ga", 0.6667, 0.3333, 0.3599], ["Ga", 0.8333, 0.6667, 0.3599], ["Ga", 0.8333, 0.1667, 0.3599], ["N", 0.1667, 0.6667, 0.3468], ["N", 0.3333, 1.0, 0.3468], ["N", 0.1667, 0.1667, 0.3468], ["N", 0.3333, 0.5, 0.3468], ["N", 0.5, 0.8333, 0.3468], ["N", 0.5, 0.3333, 0.3468], ["N", 0.6667, 0.6667, 0.3468], ["N", 0.8333, 1.0, 0.3468], ["N", 0.6667, 0.1667, 0.3468], ["N", 0.8333, 0.5, 0.3468], ["N", 0.0, 0.8333, 0.3468], ["N", 1.0, 0.3333, 0.3468], ["H", 0.3333, 1.0, 0.3261], ["H", 0.1667, 0.1667, 0.3261], ["H", 0.3333, 0.5, 0.3261], ["H", 0.5, 0.8333, 0.3261], ["H", 0.6667, 0.6667, 0.3261], ["H", 0.6667, 0.1667, 0.3261], ["H", 0.8333, 0.5, 0.3261], ["H", 0.0, 0.8333, 0.3261], ["H", 1.0, 0.3333, 0.3261], ["Ga", 0.9869, 0.4872, 0.0017], ["Ga", 0.1649, 0.8259, 0.9986], ["Ga", 0.0041, 0.0053, 0.0001], ["Ga", 0.1739, 0.333, 0.0018], ["Ga", 0.3225, 0.6519, 0.0001], ["Ga", 0.337, 0.1655, 0.0013], ["Ga", 0.5026, 0.5036, 0.9986], ["Ga", 0.6616, 0.8408, 0.9975], ["Ga", 0.4971, 0.0006, 0.0016], ["Ga", 0.6865, 0.3374, 0.001], ["Ga", 0.8313, 0.6734, 0.9988], ["Ga", 0.8341, 0.183, 0.0007], ["N", 0.1585, 0.6578, 0.0129], ["N", 0.3286, 0.9946, 0.0132], ["N", 0.1707, 0.1668, 0.0143], ["N", 0.337, 0.496, 0.0149], ["N", 0.4906, 0.8274, 0.0118], ["N", 0.5105, 0.3359, 0.0107], ["N", 0.6646, 0.6754, 0.0118], ["N", 0.8335, 0.0076, 0.0107], ["N", 0.6645, 0.1642, 0.015], ["N", 0.8348, 0.5113, 0.0148], ["N", 0.0034, 0.8376, 0.0119], ["N", 0.0082, 0.3327, 0.014], ["Ga", 0.1657, 0.6658, 0.0526], ["Ga", 0.3319, 0.9986, 0.0529], ["Ga", 0.1669, 0.1665, 0.0534], ["Ga", 0.3342, 0.4997, 0.0536], ["Ga", 0.4989, 0.8317, 0.0522], ["Ga", 0.5021, 0.3347, 0.052], ["Ga", 0.6662, 0.6679, 0.0519], ["Ga", 0.833, 0.0007, 0.0519], ["Ga", 0.6663, 0.1664, 0.054], ["Ga", 0.8335, 0.5022, 0.0537], ["Ga", 0.0007, 0.8334, 0.0521], ["Ga", 0.0016, 0.3333, 0.0537], ["N", 0.0, 0.5, 0.0659], ["N", 0.1667, 0.8333, 0.0659], ["N", 0.0, 0.0, 0.0659], ["N", 0.1667, 0.3333, 0.0659], ["N", 0.3333, 0.6667, 0.0659], ["N", 0.3333, 0.1667, 0.0659], ["N", 0.5, 0.5, 0.0659], ["N", 0.6667, 0.8333, 0.0659], ["N", 0.5, 0.0, 0.0659], ["N", 0.6667, 0.3333, 0.0659], ["N", 0.8333, 0.6667, 0.0659], ["N", 0.8333, 0.1667, 0.0659], ["Ga", 0.0, 0.5, 0.1058], ["Ga", 0.1667, 0.8333, 0.1058], ["Ga", 0.0, 0.0, 0.1058], ["Ga", 0.1667, 0.3333, 0.1058], ["Ga", 0.3333, 0.6667, 0.1058], ["Ga", 0.3333, 0.1667, 0.1058], ["Ga", 0.5, 0.5, 0.1058], ["Ga", 0.6667, 0.8333, 0.1058], ["Ga", 0.5, 0.0, 0.1058], ["Ga", 0.6667, 0.3333, 0.1058], ["Ga", 0.8333, 0.6667, 0.1058], ["Ga", 0.8333, 0.1667, 0.1058], ["N", 0.1667, 0.6667, 0.1188], ["N", 0.3333, 1.0, 0.1188], ["N", 0.1667, 0.1667, 0.1188], ["N", 0.3333, 0.5, 0.1188], ["N", 0.5, 0.8333, 0.1188], ["N", 0.5, 0.3333, 0.1188], ["N", 0.6667, 0.6667, 0.1188], ["N", 0.8333, 1.0, 0.1188], ["N", 0.6667, 0.1667, 0.1188], ["N", 0.8333, 0.5, 0.1188], ["N", 0.0, 0.8333, 0.1188], ["N", 1.0, 0.3333, 0.1188], ["Ga", 0.1667, 0.6667, 0.1587], ["Ga", 0.3333, 1.0, 0.1587], ["Ga", 0.1667, 0.1667, 0.1587], ["Ga", 0.3333, 0.5, 0.1587], ["Ga", 0.5, 0.8333, 0.1587], ["Ga", 0.5, 0.3333, 0.1587], ["Ga", 0.6667, 0.6667, 0.1587], ["Ga", 0.8333, 1.0, 0.1587], ["Ga", 0.6667, 0.1667, 0.1587], ["Ga", 0.8333, 0.5, 0.1587], ["Ga", 0.0, 0.8333, 0.1587], ["Ga", 1.0, 0.3333, 0.1587], ["N", 0.0, 0.5, 0.1717], ["N", 0.1667, 0.8333, 0.1717], ["N", 0.0, 0.0, 0.1717], ["N", 0.1667, 0.3333, 0.1717], ["N", 0.3333, 0.6667, 0.1717], ["N", 0.3333, 0.1667, 0.1717], ["N", 0.5, 0.5, 0.1717], ["N", 0.6667, 0.8333, 0.1717], ["N", 0.5, 0.0, 0.1717], ["N", 0.6667, 0.3333, 0.1717], ["N", 0.8333, 0.6667, 0.1717], ["N", 0.8333, 0.1667, 0.1717], ["Ga", 0.0, 0.5, 0.2116], ["Ga", 0.1667, 0.8333, 0.2116], ["Ga", 0.0, 0.0, 0.2116], ["Ga", 0.1667, 0.3333, 0.2116], ["Ga", 0.3333, 0.6667, 0.2116], ["Ga", 0.3333, 0.1667, 0.2116], ["Ga", 0.5, 0.5, 0.2116], ["Ga", 0.6667, 0.8333, 0.2116], ["Ga", 0.5, 0.0, 0.2116], ["Ga", 0.6667, 0.3333, 0.2116], ["Ga", 0.8333, 0.6667, 0.2116], ["Ga", 0.8333, 0.1667, 0.2116], ["N", 0.1667, 0.6667, 0.2246], ["N", 0.3333, 1.0, 0.2246], ["N", 0.1667, 0.1667, 0.2246], ["N", 0.3333, 0.5, 0.2246], ["N", 0.5, 0.8333, 0.2246], ["N", 0.5, 0.3333, 0.2246], ["N", 0.6667, 0.6667, 0.2246], ["N", 0.8333, 1.0, 0.2246], ["N", 0.6667, 0.1667, 0.2246], ["N", 0.8333, 0.5, 0.2246], ["N", 0.0, 0.8333, 0.2246], ["N", 1.0, 0.3333, 0.2246], ["H", 0.3333, 1.0, 0.2454], ["H", 0.1667, 0.1667, 0.2454], ["H", 0.3333, 0.5, 0.2454], ["H", 0.5, 0.8333, 0.2454], ["H", 0.6667, 0.6667, 0.2454], ["H", 0.6667, 0.1667, 0.2454], ["H", 0.8333, 0.5, 0.2454], ["H", 0.0, 0.8333, 0.2454], ["H", 1.0, 0.3333, 0.2454], ["O", 0.3283, 0.7146, 0.6089], ["O", 0.1387, 0.4989, 0.6819], ["O", 0.2305, 0.4987, 0.8278], ["O", 0.5116, 0.4249, 0.8005], ["O", 0.0695, 0.8838, 0.817], ["Si", 0.6944, 0.193, 0.6196], ["O", 0.0452, 0.327, 0.7608], ["O", 0.5531, 0.047, 0.6098], ["O", 0.3051, 0.4692, 0.9178], ["O", 0.1993, 0.1421, 0.8364], ["O", 0.7349, 0.2443, 0.6504], ["Si", 0.0902, 0.9837, 0.8436], ["O", 0.276, 0.9135, 0.6763], ["O", 0.0515, 0.4202, 0.881], ["Si", 0.8812, 0.2528, 0.7712], ["O", 0.5269, 0.355, 0.6931], ["Sr", 0.8465, 0.8466, 0.6385], ["Si", 0.4123, 0.3313, 0.7751], ["Si", 0.5609, 0.9449, 0.9448], ["O", 0.6726, 0.5442, 0.8822], ["Si", 0.1635, 0.1578, 0.6214], ["O", 0.2514, 0.4902, 0.7296], ["O", 0.1016, 0.6631, 0.8057], ["O", 0.1533, 0.6157, 0.9207], ["O", 0.286, 0.3695, 0.7718], ["O", 0.7656, 0.5612, 0.7819], ["O", 0.9495, 0.8713, 0.7538], ["O", 0.4678, 0.7373, 0.8252], ["Si", 0.3618, 0.6063, 0.8451], ["Sr", 0.7374, 0.889, 0.7437], ["O", 0.9791, 0.6356, 0.7492], ["O", 0.1642, 0.3006, 0.6099], ["Sr", 0.446, 0.1644, 0.8328], ["Si", 0.8149, 0.9558, 0.8657], ["O", 0.4762, 0.274, 0.8786], ["O", 0.3856, 0.0043, 0.725], ["Sr", 0.4413, 0.1389, 0.9231], ["O", 0.7663, 0.0602, 0.8499], ["O", 0.5035, 0.4797, 0.6101], ["Si", 0.5899, 0.4422, 0.7199], ["O", 0.2968, 0.1436, 0.6103], ["O", 0.6726, 0.8449, 0.699], ["O", 0.4205, 0.6198, 0.6877], ["Sr", 0.8857, 0.5445, 0.9357], ["Sr", 0.8092, 0.2137, 0.8942], ["O", 0.4656, 0.5049, 0.9623], ["O", 0.4798, 0.8061, 0.7729], ["O", 0.9669, 0.7599, 0.908], ["O", 0.7077, 0.6203, 0.8312], ["Sr", 0.9667, 0.4719, 0.8366], ["Si", 0.6441, 0.3799, 0.8824], ["Si", 0.9757, 0.6463, 0.6195], ["Si", 0.1811, 0.1587, 0.9502], ["Si", 0.6357, 0.6276, 0.86], ["O", 0.624, 0.1251, 0.8122], ["Si", 0.049, 0.8088, 0.7483], ["O", 0.1949, 0.3103, 0.9625], ["O", 0.9331, 0.9571, 0.8462], ["O", 0.3551, 0.1734, 0.7833], ["Si", 0.1728, 0.8293, 0.8042], ["O", 0.6606, 0.893, 0.9603], ["O", 0.329, 0.9255, 0.8137], ["Si", 0.8294, 0.5065, 0.7587], ["O", 0.1687, 0.7824, 0.9619], ["O", 0.6167, 0.0355, 0.9179], ["O", 0.2466, 0.8742, 0.9114], ["Si", 0.182, 0.3379, 0.7445], ["O", 0.0298, 0.0379, 0.9624], ["O", 0.0203, 0.0242, 0.6084], ["O", 0.9911, 0.5145, 0.6086], ["Si", 0.7405, 0.0865, 0.8178], ["Si", 0.2712, 0.5814, 0.7012], ["Si", 0.3176, 0.4775, 0.9496], ["O", 0.3133, 0.6469, 0.8735], ["O", 0.8215, 0.6736, 0.9625], ["Si", 0.2796, 0.8762, 0.7073], ["O", 0.8681, 0.0233, 0.8946], ["Sr", 0.9857, 0.5905, 0.6949], ["O", 0.7107, 0.9391, 0.8034], ["O", 0.8509, 0.3847, 0.7719], ["O", 0.2602, 0.5667, 0.9666], ["Sr", 0.104, 0.0785, 0.7836], ["O", 0.6131, 0.6007, 0.7186], ["O", 0.1584, 0.2003, 0.7306], ["O", 0.8396, 0.348, 0.9758], ["O", 0.6732, 0.3158, 0.6054], ["O", 0.1508, 0.1531, 0.6541], ["O", 0.648, 0.6477, 0.6644], ["Sr", 0.3287, 0.9152, 0.63], ["O", 0.7346, 0.3553, 0.8594], ["Sr", 0.4635, 0.6407, 0.632], ["O", 0.1152, 0.8366, 0.7177], ["Sr", 0.2845, 0.1495, 0.6928], ["O", 0.7721, 0.1204, 0.7551], ["Si", 0.1599, 0.5796, 0.8883], ["O", 0.4971, 0.3691, 0.747], ["O", 0.6201, 0.6901, 0.7872], ["Si", 0.2485, 0.7689, 0.9357], ["Sr", 0.4737, 0.03, 0.7694], ["O", 0.1743, 0.8701, 0.7709], ["O", 0.2705, 0.7221, 0.7125], ["O", 0.4656, 0.5466, 0.8556], ["O", 0.6709, 0.8191, 0.6102], ["Si", 0.564, 0.7953, 0.7982], ["Si", 0.5949, 0.6841, 0.6918], ["O", 0.1075, 0.7928, 0.6085], ["Sr", 0.2471, 0.5934, 0.782], ["O", 0.949, 0.6364, 0.6519], ["Si", 0.1057, 0.8103, 0.8912], ["O", 0.4077, 0.8055, 0.9392], ["O", 0.6915, 0.7899, 0.8679], ["Sr", 0.0043, 0.3415, 0.6403], ["O", 0.5228, 0.0394, 0.9652], ["O", 0.2023, 0.1551, 0.9186], ["O", 0.3109, 0.1496, 0.9643], ["O", 0.1445, 0.9346, 0.8695], ["O", 0.89, 0.2133, 0.804], ["O", 0.8364, 0.6476, 0.6079], ["Si", 0.6538, 0.5761, 0.8005], ["O", 0.6907, 0.3507, 0.9121], ["Sr", 0.8441, 0.8588, 0.9316], ["Sr", 0.6425, 0.44, 0.6421], ["Sr", 0.2609, 0.3122, 0.8811], ["O", 0.7447, 0.461, 0.7297], ["O", 0.8296, 0.1869, 0.6071], ["O", 0.0959, 0.6752, 0.8742]]}, "definitions": "The barrier for holes is the channel's valence edge less the insulator's, and that for electrons is the insulator's conduction edge less the channel's. By our own rule, the glass's valence edge passes over one filled level for every 20 anions, which in oxides usually puts it 0.2 to 0.7 eV under the highest, and with nitrogen can put it further. Its conduction edge passes over up to as many empty levels that are spread over fewer than ten atoms.", "run_times": ["r²SCAN and HSE06 on the channel's crystal (4 atoms): 11 s on 16 vCPUs (Intel Xeon).", "melt, quench and vibrations of the glass with PET-MAD, 6 runs (112 atoms): 1,061 to 1,990 s each on 4 vCPUs (AMD EPYC, Intel Xeon).", "r²SCAN relaxation of the glass in the DFT code, 6 runs (112 atoms): 178 to 519 s each on 16 vCPUs (AMD EPYC, Intel Xeon).", "levels of the glass in the DFT code, once with HSE06 and twice with dielectric-dependent PBE0, 6 runs (112 atoms): 252 to 807 s each on 16 vCPUs (AMD EPYC).", "melt and quench of the insulator on the channel with PET-MAD, 10 runs (294 atoms): 1,393 to 2,003 s each on 16 vCPUs (AMD EPYC).", "r²SCAN relaxation of the stack in the DFT code, 10 runs (384 atoms): 543 to 762 s each on 16 vCPUs (AMD EPYC, Intel Xeon)."]}